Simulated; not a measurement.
{"formula": "C7H7Cl2NO2S", "space_group": "P-1", "property": "band gap", "method": {"name": "HSE06, without phonons or spin–orbit coupling, but for the values that name the coupling", "program": "dft", "known_error": "In our tests on crystals of molecules or rare-gas atoms, HSE06's gap was 2 to 4.6 eV narrower than our G₀W₀'s and 3.8 narrower than one measured band gap, though 0.3 above one edge of absorption."}, "notes": ["Coordinates of k are in the reciprocal axes of the conventional cell."], "structure": {"cell": {"a": 5.848, "b": 8.007, "c": 9.909, "alpha": 95.24, "beta": 102.25, "gamma": 88.48}, "sites": [["C", "2i", 0.0098, 0.1818, 0.3384], ["C", "2i", 0.0348, 0.7207, 0.3889], ["C", "2i", 0.1576, 0.3258, 0.5621], ["C", "2i", 0.1827, 0.2783, 0.428], ["C", "2i", 0.1849, 0.8644, 0.6129], ["C", "2i", 0.2064, 0.8174, 0.4779], ["C", "2i", 0.2746, 0.7128, 0.9844], ["H", "2i", 0.0501, 0.6814, 0.2838], ["H", "2i", 0.0355, 0.9861, 0.838], ["H", "2i", 0.3348, 0.3144, 0.3921], ["H", "2i", 0.2891, 0.6286, 0.0662], ["H", "2i", 0.3547, 0.657, 0.9011], ["H", "2i", 0.3584, 0.8555, 0.4426], ["H", "2i", 0.3515, 0.8347, 0.0242], ["O", "2i", 0.1276, 0.168, 0.9763], ["O", "2i", 0.1295, 0.4118, 0.1499], ["N", "2i", 0.0398, 0.1259, 0.2041], ["S", "2i", 0.0263, 0.2565, 0.0833], ["Cl", "2i", 0.3801, 0.4406, 0.6728], ["Cl", "2i", 0.4055, 0.9786, 0.7246]], "relaxed_in": "r²SCAN+rVV10", "starting_structure": "a measured one from the Crystallography Open Database"}, "values": {"band_gap_eV": 4.59, "gap_type": "indirect", "valence_top_at": "zone-boundary point k = (0, 0, 0.5)", "conduction_bottom_at": "zone-boundary point k = (0.5, 0.5, 0)", "least_direct_gap_eV": 4.75, "least_direct_gap_at": "zone-boundary point k = (0.5, 0, 0)", "band_gap_with_spin_orbit_eV": 4.59}, "ground_state": {"method": "r²SCAN+rVV10", "program": "dft", "energy_above_hull_meV_per_atom": 290, "band_gap_eV": 3.78, "magnetic_order": "none"}, "notes_on_the_results": {"notes": ["Spin–orbit coupling doesn't change the gap in r²SCAN on this structure, and so is taken not to change HSE06's.", "The remaining notes are on the crystal's structure and ground state.", "Its volume ends 6% smaller than in the measured structure from which it began. The calculation leaves out thermal and zero-point expansion."]}, "run_times": {"this_property": ["HSE06 single point with band energies (40 atoms, 12 k-points, bands at 6 k-points): 21 s on 16 vCPUs (AMD EPYC).", "r²SCAN single point, 2 runs (40 atoms): 8 s (24 k-points) and 11 s (90 k-points) on 16 vCPUs (AMD EPYC).", "r²SCAN single point with band energies, 3 runs (40 atoms, 24 k-points): from 10 s (bands at 15 k-points) to 24 s (bands at 114 k-points) on 16 vCPUs (AMD EPYC), summing to 51 s.", "r²SCAN+SOC single point with band energies (40 atoms, 24 k-points, with a search for the band edges over many further k-points): 35 s on 16 vCPUs (AMD EPYC).", "Together these used 34 vCPU-minutes.", "Of these, the runs added for a study of the band edges with spin–orbit coupling (methods run: r²SCAN, r²SCAN+SOC) used 28 vCPU-minutes.", "A calculation may also rest on runs that weren't added for it."]}}